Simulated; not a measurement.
{"formula": "Hf2AuAl3", "space_group": "R-3m", "property": "electric field gradients and quadrupole couplings", "method": {"name": "r²SCAN", "program": "dft", "known_error": "These runs use the DFT code's usual PAW data, as the ground state did."}, "notes": ["The gradients are for atoms at rest. Vzz is the tensor's principal value of largest size. A coupling is the size of eQVzz/h, for the isotope's tabulated quadrupole moment Q (Stone, IAEA, INDC(NDS)-0833, 2021).", "Spin–orbit coupling is left out, which can move the gradients at and beside Hf and Au. In our tests it moved some heavy elements' by next to nothing, and Bi's in Bi₂Se₃ by over half.", "The gradients are those of the magnetic state, whose order, uneven filling of the orbitals or slight distortion can give a site a gradient or an asymmetry that the structure's symmetry forbids. Where it makes a site's atoms differ, the largest is given. An NQR line leaves out the hyperfine field of that order, which would split it."], "caution": "Some of these results are doubtful; see the notes after them.", "values": {"sites": {"Hf": {"Vzz_1e21_V_per_m2": -5.19, "asymmetry": 0.0, "isotope": "177Hf", "quadrupole_coupling_size_MHz": 423, "highest_NQR_line_MHz": 90.7}, "Au": {"Vzz_1e21_V_per_m2": 11.1, "asymmetry": 0.0, "Vzz_axis": "along c", "isotope": "197Au", "quadrupole_coupling_size_MHz": 147, "highest_NQR_line_MHz": 73.6}, "Al": {"Vzz_1e21_V_per_m2": 0.92, "asymmetry": 0.05, "isotope": "27Al", "quadrupole_coupling_size_MHz": 3.25, "highest_NQR_line_MHz": 0.973}}}, "structure": {"cell": {"a": 5.302, "c": 12.744}, "sites": [["Hf", "6c", 0, 0, 0.3768], ["Au", "3a", 0, 0, 0], ["Al", "9d", 0.5, 0, 0.5]], "relaxed_in": "r²SCAN", "starting_structure": "a calculated one from the Materials Project"}, "ground_state": {"method": "r²SCAN", "program": "dft", "energy_above_hull_meV_per_atom": 0, "magnetic_order": "ferromagnetic"}, "notes_on_the_results": {"notes": ["By Löwdin's projections in the DFT code, Au's d orbitals hold 9.48 electrons, and dxy + dx²−y² − (dxz + dyz)/2 − dz² is +0.01, with z along the axis of Vzz. These counts move charge from anions to cations, so they compare only between sites with like neighbours, and to about 0.03 electron. A positive imbalance makes Vzz more positive, but uneven p orbitals, which aren't counted, often outweigh it.", "The gradient at Au is less sure than the known error says. Those of linear gold(I) were 11 to 38% too small, and those of square-planar gold(III) up to 1.9 mm/s off, most of all where the measured one is near zero.", "At Hf and Al, a coarser mesh of k-points may change the gradient by up to a quarter, or by 0.04 × 10²¹ V/m² where it is small.", "The remaining notes are on the crystal's structure and ground state.", "DFT often gives a metal weak moments that the real one lacks, so this one's may not be real."]}, "run_times": {"this_property": ["r²SCAN single point with electric field gradients (6 atoms, 16×16×16 k-mesh, spin-polarised): 67 s on 16 vCPUs (Intel Xeon).", "r²SCAN single point with electric field gradients on a coarser k-mesh as a check (6 atoms, 12×12×12 k-mesh, spin-polarised): 1.8 min on 4 vCPUs (Intel Xeon).", "r²SCAN single point (6 atoms, 1,024 k-points, spin-polarised): 45 s on 4 vCPUs (AMD EPYC).", "Together these used 28 vCPU-minutes."]}}